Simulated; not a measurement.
{"formula": "Fe5Si2B", "space_group": "I4/mcm", "property": "core-level shift in X-ray photoemission", "of": {"line": "Fe 2p", "reference": "LaFePO, in space group 129"}, "method": {"name": "r²SCAN without spin–orbit coupling, with a core electron lifted to the Fermi level on one atom in a supercell of 96 atoms, and the valence electrons relaxed (ΔSCF). Our own script subtracts the reference crystal's result", "program": "VASP 6.6.1", "known_error": "Our only tests on magnets were ten lines of Fe, Co, Ni, NiO, Co₃Sn₂S₂, CuBi₂O₄ and VN (to which r²SCAN gives moments), of which divalent Cu's lay 1.5 eV below the measured one, and the others from 0.7 below to 0.4 above, while in ionic oxides without moments most lines were about 1 eV too high."}, "notes": ["The sites of Fe are numbered as the structure lists them, and a value without a site is the mean over its atoms.", "A positive shift is a higher binding energy than the reference's. The initial-state part is from the level's depth in the ground state, and the screening part is positive where the hole is screened less well than in the reference. Satellites, vibrations and surfaces are left out.", "The level's depth is from the crystal's own cell, and the screening part from two runs of the supercell with the same settings, with the hole and without. There the hole's atom is a species of its own, and the others may have softer PAW files.", "The reference was calculated at its structure as relaxed in r²SCAN.", "The remaining notes are on the crystal's structure and ground state.", "r²SCAN puts the magnetic metals Cr, Fe and Co too low in energy beside many of their compounds, so one that has been made can seem unstable, most of all where that element is among its competing phases.", "r²SCAN can give a metal moments that are too large, or that the real one lacks, and can choose the wrong order."], "values": {"binding_energy_from_the_fermi_level_eV": 707.22, "binding_energy_shift_eV": 0.42, "initial_state_part_eV": 0.4, "screening_part_eV": 0.02, "binding_energy_from_the_fermi_level_by_site_eV": {"Fe1": 707.15, "Fe2": 707.23}, "binding_energy_shift_by_site_eV": {"Fe1": 0.35, "Fe2": 0.43}, "initial_state_part_by_site_eV": {"Fe1": 0.34, "Fe2": 0.41}, "screening_part_by_site_eV": {"Fe1": 0.01, "Fe2": 0.02}, "counted_from": "the Fermi level", "reference_counted_from": "the Fermi level"}, "structure": {"cell": {"a": 8.72, "c": 4.414}, "sites": [["Fe", "4b", 0, 0.5, 0.25], ["Fe", "16k", 0.0692, 0.2092, 0], ["Si", "8h", 0.1692, 0.6692, 0], ["B", "4a", 0, 0, 0.25]], "relaxed_in": "r²SCAN", "starting_structure": "a calculated one from the Materials Project"}, "ground_state": {"method": "r²SCAN", "program": "our DFT code", "energy_above_hull_meV_per_atom": 46, "magnetic_order": "antiferromagnetic"}, "notes_on_the_results": {"notes": ["The spins were started in the crystal's antiferromagnetic order. The reference, LaFePO, is calculated with no moments allowed, so any shift includes what the moments themselves do. The calculated moment on Fe, if it is real, would split the line into a multiplet. That is left out, since the level is averaged over both spins, so a spectrum's tallest peak may lie elsewhere. The hole changes its atom's valence moment from 2.4 to 1.5 μB at Fe1 and from 2.2 to 1.3 μB at Fe2. A real line then has satellites, and this is the energy of its best screened part."]}, "run_times": {"this_property": ["VASP, r²SCAN ground state with its core levels, 2 runs: 13 min (8 atoms, 648 k-points) and 44 min (32 atoms, 288 k-points, spin-polarised) on 16 vCPUs.", "VASP, r²SCAN ΔSCF core-level binding energy from a ground state and a core-hole run, 3 runs: from 51 min (64 atoms, 3×3×3 k-mesh) to 87 min (96 atoms, 32 k-points, spin-polarised) on 16 vCPUs (Intel Xeon), summing to 3.6 h.", "Together these used 72 vCPU-hours.", "Its runs, timed or not, include those on its reference."]}}